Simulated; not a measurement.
{"material": "amorphous Y₀.₇Hf₀.₃O₁.₄₁N₀.₁₆ on 4H-SiC", "family": "amorphous insulators on GaN and silicon carbide", "design": {"channel": "4H-SiC", "host": "Y", "guest": "Hf", "share": 0.3, "nitrogen": 0.1}, "what": "one cell of amorphous Y₀.₇Hf₀.₃O₁.₄₁N₀.₁₆", "formula": "Hf12Y28N6O57", "method": "Quenched from the melt with the learned potential PET-MAD, which also gave the vibrations, and relaxed with its cell in r²SCAN (our DFT code). The gap with vibrations is from one snapshot, so its difference from the gap at rest is noisy. A gap is at Γ. It passes over one filled level for every 20 anions, and up to as many empty ones that are spread over fewer than ten atoms. The optical permittivity is from r²SCAN in VASP.", "check_against_measurements": {"summary": "Barriers for holes were compared with 18 photoemission values from three groups, mostly of simple oxides on GaN. A change of insulator within one group's values was 0.63 eV off, against 1.03 eV for predicting no change, but among the metal oxides alone it was hardly better than predicting no change. Barriers for electrons failed the same check (1.6 eV off, no better than no change), and oxynitrides, the interface's own dipole and the other properties are unchecked.", "properties": {"barrier for holes": {"bar": "missed, with an error in a change of 0.63 eV, where 0.5 was allowed and predicting no change gives 1.03", "least_change_taken_as_resolved": "0.65 eV"}}, "failed": {"barrier for electrons": "an error in a change of 1.63 eV, against a bar of 0.50 and 1.60 for predicting no change"}}, "known_limit": "Against 12 measured cases on GaN and SiC, ten of this method's conduction edges were within about 0.8 eV, as often high as low. MgO's was about 3 eV too low, and that of an oxide of Al and Ti 1.5 eV too high. So a change in the barrier for electrons between insulators was no better than predicting none.", "caveats": ["By our own rule, a cell is partly crystallised if its cations' strongest Bragg peak is over half a perfect crystal's. Glassy ones have 0.15 to 0.4 of it, and some lie between.", "The hybrid's gaps of these glasses can miss those of real films by about 2 eV either way. Silica's is 9.9 eV against a measured 8.9 (Afanas'ev and Stesmans, 2000), and MgO's barriers on GaN are 2.3 eV for holes and 0.1 for electrons, against a measured 1.2 and 2.8 (Supardan and colleagues, 2019)."], "quench_ps": 14.1, "partly_crystallised": false, "density_g_cm3": 6.474, "optical_permittivity_zz": 4.192, "gap_ev": {"r2scan": 3.742, "hse06": 4.564, "dielectric_dependent_pbe0": 5.206, "dielectric_dependent_pbe0_with_vibrations": 5.129}, "cations": {"Hf": {"anions_around": 5.833, "median_bond_angstrom": 2.104}, "Y": {"anions_around": 6.75, "median_bond_angstrom": 2.307}}, "largest_force_left_ev_angstrom": 0.044, "structure_from_learned_potential": {"lattice_angstrom": [[11.398, 0.0, 0.0], [0.0, 11.398, 0.0], [0.0, 0.0, 11.398]], "sites_fractional": [["Hf", 0.8039, 0.0464, 0.3803], ["O", 0.0334, 0.6723, 0.6094], ["Y", 0.3225, 0.01, 0.3606], ["Y", 0.6223, 0.8224, 0.9391], ["Y", 0.826, 0.0916, 0.9374], ["Y", 0.3194, 0.1881, 0.5913], ["O", 0.81, 0.482, 0.1165], ["O", 0.074, 0.5895, 0.1451], ["O", 0.2468, 0.6227, 0.5041], ["O", 0.8184, 0.1023, 0.1269], ["O", 0.5639, 0.8487, 0.1335], ["O", 0.1103, 0.3142, 0.8982], ["Y", 0.0455, 0.0247, 0.5271], ["O", 0.6469, 0.0074, 0.9826], ["Hf", 0.5316, 0.9799, 0.5703], ["O", 0.8896, 0.7092, 0.2613], ["O", 0.869, 0.9327, 0.8409], ["Y", 0.7886, 0.9895, 0.6779], ["O", 0.893, 0.5285, 0.9135], ["Y", 0.3124, 0.4023, 0.3928], ["Hf", 0.5135, 0.4386, 0.6785], ["Hf", 0.6225, 0.0272, 0.1617], ["Y", 0.4271, 0.4292, 0.9375], ["O", 0.2732, 0.7387, 0.1841], ["O", 0.5613, 0.4719, 0.0775], ["O", 0.5777, 0.1981, 0.088], ["Y", 0.6996, 0.5326, 0.9441], ["O", 0.1898, 0.9555, 0.2228], ["O", 0.6788, 0.161, 0.3058], ["Y", 0.3511, 0.6801, 0.8401], ["Y", 0.077, 0.4924, 0.5369], ["Hf", 0.5554, 0.4939, 0.2503], ["O", 0.106, 0.4367, 0.3589], ["Y", 0.7565, 0.3108, 0.7402], ["Y", 0.9044, 0.7473, 0.4586], ["Hf", 0.642, 0.697, 0.6991], ["O", 0.9393, 0.1341, 0.6551], ["O", 0.5414, 0.6317, 0.8466], ["O", 0.4823, 0.3289, 0.3061], ["Hf", 0.5852, 0.2483, 0.433], ["Hf", 0.6997, 0.7582, 0.225], ["O", 0.0898, 0.8296, 0.4336], ["Y", 0.346, 0.8944, 0.0741], ["O", 0.3185, 0.7844, 0.6819], ["N", 0.6264, 0.6401, 0.3377], ["Y", 0.923, 0.6822, 0.0369], ["O", 0.7299, 0.7033, 0.0586], ["O", 0.3703, 0.4929, 0.7598], ["O", 0.4473, 0.0685, 0.7014], ["N", 0.3925, 0.5547, 0.2948], ["Y", 0.3014, 0.9568, 0.7777], ["Y", 0.0172, 0.0404, 0.1486], ["O", 0.2388, 0.0187, 0.5361], ["O", 0.6935, 0.397, 0.3328], ["N", 0.6175, 0.872, 0.685], ["O", 0.8224, 0.2892, 0.9367], ["O", 0.1751, 0.3225, 0.5714], ["Y", 0.1014, 0.2559, 0.2885], ["O", 0.7548, 0.7054, 0.8343], ["O", 0.2147, 0.1419, 0.762], ["O", 0.873, 0.9313, 0.5104], ["Y", 0.5283, 0.15, 0.8879], ["Hf", 0.1753, 0.7686, 0.5799], ["O", 0.4648, 0.1209, 0.4662], ["N", 0.5638, 0.3392, 0.8199], ["O", 0.4363, 0.8353, 0.912], ["O", 0.4421, 0.8757, 0.4547], ["O", 0.5418, 0.5945, 0.5783], ["O", 0.3109, 0.572, 0.9981], ["Y", 0.7478, 0.2882, 0.1589], ["O", 0.4364, 0.3466, 0.5443], ["Hf", 0.2586, 0.5603, 0.1598], ["Hf", 0.0419, 0.8877, 0.8745], ["O", 0.9553, 0.4228, 0.6808], ["Y", 0.9707, 0.3857, 0.0031], ["N", 0.9779, 0.0988, 0.3505], ["Y", 0.9344, 0.5032, 0.2652], ["O", 0.6812, 0.0741, 0.5221], ["O", 0.0015, 0.8578, 0.0784], ["O", 0.9511, 0.3195, 0.1858], ["Y", 0.7202, 0.5163, 0.4922], ["O", 0.9049, 0.5427, 0.448], ["O", 0.7809, 0.6862, 0.5885], ["Y", 0.9029, 0.6103, 0.7437], ["O", 0.4415, 0.0362, 0.2033], ["O", 0.2762, 0.2042, 0.3578], ["O", 0.3458, 0.0523, 0.9503], ["O", 0.3541, 0.2676, 0.9792], ["Y", 0.384, 0.2246, 0.1672], ["O", 0.7062, 0.1304, 0.7856], ["N", 0.7365, 0.9229, 0.2788], ["Hf", 0.2032, 0.1705, 0.9472], ["O", 0.168, 0.1712, 0.1222], ["O", 0.103, 0.8981, 0.7023], ["Y", 0.4407, 0.6834, 0.4363], ["O", 0.2103, 0.8591, 0.9249], ["O", 0.0079, 0.7198, 0.8693], ["O", 0.6655, 0.3371, 0.5642], ["Y", 0.1022, 0.7891, 0.2365], ["O", 0.0391, 0.0684, 0.9497], ["O", 0.7082, 0.5037, 0.7176], ["Y", 0.0625, 0.2656, 0.7173], ["O", 0.2625, 0.3845, 0.1915]]}, "structure_after_r2scan": {"lattice_angstrom": [[10.644, -0.077, -0.094], [-0.077, 11.845, 0.121], [-0.094, 0.121, 11.45]], "sites_fractional": [["Hf", 0.8206, 0.0437, 0.395], ["O", 0.0482, 0.6705, 0.6291], ["Y", 0.309, 0.0234, 0.3576], ["Y", 0.6581, 0.84, 0.9425], ["Y", 0.8408, 0.1067, 0.9312], ["Y", 0.3283, 0.2035, 0.6102], ["O", 0.6811, 0.4475, 0.0948], ["O", 0.0795, 0.5886, 0.1575], ["O", 0.2582, 0.6267, 0.5003], ["O", 0.8351, 0.12, 0.1202], ["O", 0.5818, 0.8676, 0.1413], ["O", 0.1522, 0.3107, 0.9037], ["Y", 0.0621, 0.034, 0.5621], ["O", 0.6499, 0.0207, 0.9861], ["Hf", 0.5064, 0.9822, 0.5666], ["O", 0.906, 0.7097, 0.2753], ["O", 0.8437, 0.9285, 0.857], ["Y", 0.7758, 0.998, 0.6842], ["O", 0.8698, 0.5225, 0.9325], ["Y", 0.3238, 0.4018, 0.378], ["Hf", 0.4841, 0.4562, 0.6777], ["Hf", 0.6424, 0.0385, 0.1629], ["Y", 0.3384, 0.409, 0.9019], ["O", 0.2933, 0.7277, 0.1523], ["O", 0.4544, 0.5271, 0.0506], ["O", 0.5921, 0.201, 0.092], ["Y", 0.6394, 0.5272, 0.9266], ["O", 0.204, 0.9371, 0.2153], ["O", 0.6972, 0.1633, 0.3158], ["Y", 0.3194, 0.6945, 0.8738], ["Y", 0.1006, 0.4853, 0.5607], ["Hf", 0.5775, 0.5063, 0.2287], ["O", 0.1096, 0.4269, 0.3771], ["Y", 0.753, 0.3212, 0.7387], ["Y", 0.9098, 0.753, 0.4729], ["Hf", 0.6085, 0.7054, 0.6887], ["O", 0.936, 0.1269, 0.6737], ["O", 0.4784, 0.5938, 0.7948], ["O", 0.5195, 0.3394, 0.2974], ["Hf", 0.5955, 0.2425, 0.4422], ["Hf", 0.7206, 0.7715, 0.2263], ["O", 0.105, 0.8256, 0.4347], ["Y", 0.3695, 0.8944, 0.0833], ["O", 0.3246, 0.7828, 0.7012], ["N", 0.6377, 0.6503, 0.3261], ["Y", 0.9322, 0.6702, 0.0385], ["O", 0.7357, 0.7048, 0.0687], ["O", 0.3023, 0.4313, 0.7102], ["O", 0.455, 0.0767, 0.7117], ["N", 0.4005, 0.5502, 0.2888], ["Y", 0.3021, 0.9586, 0.7748], ["Y", 0.0132, 0.0189, 0.1612], ["O", 0.2697, 0.0159, 0.5583], ["O", 0.7432, 0.4344, 0.3209], ["N", 0.601, 0.8748, 0.6776], ["O", 0.8964, 0.2824, 0.8888], ["O", 0.151, 0.2869, 0.5705], ["Y", 0.0939, 0.2568, 0.2843], ["O", 0.7105, 0.691, 0.8353], ["O", 0.2089, 0.136, 0.7698], ["O", 0.8824, 0.9341, 0.5285], ["Y", 0.5269, 0.1578, 0.8937], ["Hf", 0.1923, 0.7598, 0.5792], ["O", 0.4577, 0.131, 0.4716], ["N", 0.5433, 0.3539, 0.8163], ["O", 0.4613, 0.809, 0.9311], ["O", 0.4306, 0.8787, 0.4405], ["O", 0.5316, 0.5968, 0.5585], ["O", 0.214, 0.5443, 0.96], ["Y", 0.7523, 0.2933, 0.1765], ["O", 0.4543, 0.3488, 0.5326], ["Hf", 0.2857, 0.5531, 0.1366], ["Hf", 0.0336, 0.8815, 0.8811], ["O", 0.9644, 0.4325, 0.6964], ["Y", 0.0124, 0.4038, 0.9939], ["N", 0.0016, 0.0941, 0.3608], ["Y", 0.9452, 0.5097, 0.2904], ["O", 0.6738, 0.069, 0.5248], ["O", 0.0026, 0.8439, 0.0792], ["O", 0.9517, 0.3571, 0.1718], ["Y", 0.7223, 0.5185, 0.4975], ["O", 0.9213, 0.5571, 0.4696], ["O", 0.7706, 0.6921, 0.5978], ["Y", 0.8886, 0.6032, 0.7497], ["O", 0.4508, 0.0471, 0.2114], ["O", 0.2834, 0.2134, 0.3412], ["O", 0.352, 0.0389, 0.95], ["O", 0.3682, 0.2483, 0.9846], ["Y", 0.4002, 0.232, 0.1712], ["O", 0.7034, 0.1459, 0.7893], ["N", 0.7793, 0.9348, 0.2728], ["Hf", 0.2073, 0.1508, 0.956], ["O", 0.1577, 0.1621, 0.1267], ["O", 0.0965, 0.9052, 0.7123], ["Y", 0.4468, 0.6896, 0.4076], ["O", 0.2159, 0.8507, 0.9237], ["O", 0.9908, 0.7201, 0.8679], ["O", 0.7098, 0.3261, 0.5479], ["Y", 0.1185, 0.7716, 0.2379], ["O", 0.0443, 0.0478, 0.9547], ["O", 0.6983, 0.5027, 0.7062], ["Y", 0.053, 0.2646, 0.7359], ["O", 0.2583, 0.3852, 0.1787]]}, "run_times": ["r²SCAN and HSE06 on the channel's crystal in our DFT code (8 atoms): 8 s on 16 vCPUs (Intel Xeon).", "melt, quench and vibrations of the glass with PET-MAD, 6 runs (103 atoms): 1,022 to 2,383 s each on 4 vCPUs (AMD EPYC, Intel Xeon).", "r²SCAN relaxation of the glass in our DFT code, 6 runs (103 atoms): 270 to 509 s each on 16 vCPUs (AMD EPYC, Intel Xeon).", "levels of the glass in our DFT code, once with HSE06 and twice with dielectric-dependent PBE0, 6 runs (103 atoms): 287 to 366 s each on 16 vCPUs (AMD EPYC).", "melt and quench of the insulator on the channel with PET-MAD, 10 runs (272 atoms): 714 to 2,335 s each on 16 vCPUs (AMD EPYC, Intel Xeon).", "r²SCAN relaxation of the stack in our DFT code, 10 runs (368 atoms): 187 to 953 s each on 16 vCPUs (AMD EPYC, Intel Xeon)."]}